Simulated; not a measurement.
{"formula": "KLi2AsO4", "space_group": "I-42m", "property": "Bader charges", "method": {"name": "r²SCAN, with Bader's analysis of the density", "program": "our DFT code", "known_error": "In our tests on over 100 crystals, our DFT code's and VASP's mean charges of an element differed by 0.01 e in the median, and by about 0.3 e at most, in perchlorates, where our DFT code's match a calculation with all the electrons."}, "notes": ["A Bader charge is not an oxidation state: in a salt it's usually smaller, and in an alloy it also counts how the atoms share the space.", "Our own script averages the atoms' charges, and gives any maximum of the density on a bond between two like atoms of a non-metal or metalloid to those atoms.", "The remaining notes are on the crystal's structure and ground state.", "The gap in r²SCAN is typically 20 to 30% too narrow, by our tests."], "values": {"mean_charges_e": {"K": 0.83, "Li": 0.91, "As": 2.78, "O": -1.36}, "mean_basin_volumes_Å3": {"K": 16.7, "Li": 3.5, "As": 7.7, "O": 16.9}}, "structure": {"cell": {"a": 5.298, "c": 7.053}, "sites": [["K", "2a", 0, 0, 0], ["Li", "4d", 0, 0.5, 0.25], ["As", "2b", 0, 0, 0.5], ["O", "8i", 0.1832, 0.1832, 0.3584]], "relaxed_in": "r²SCAN", "starting_structure": "a calculated one from the Alexandria database"}, "ground_state": {"method": "r²SCAN", "program": "our DFT code", "energy_above_hull_meV_per_atom": 40, "magnetic_order": "none"}, "run_times": {"this_property": ["Our DFT code, r²SCAN single point with Bader charges (8 atoms, 7×7×7 k-mesh): 11 s on 4 vCPUs (Intel Xeon)."]}}